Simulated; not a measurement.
{"formula": "Ge(SO4)2", "space_group": "C2/c", "property": "Seebeck coefficient against doping and temperature", "of": {"carriers": "holes"}, "method": {"name": "Boltzmann equation at a constant relaxation time, on r²SCAN's bands with spin–orbit coupling and without rVV10", "program": "The DFT code and BoltzTraP2 26.3.1", "known_error": "In our only tests with gaps over 1 eV in r²SCAN, on three oxides and TiCoSb, whose gaps reach 2.2 eV, it fell short of all 14 measured coefficients, typically by a third."}, "notes": ["BoltzTraP2 interpolated the bands from 195 k-points that symmetry leaves distinct, and misses further points near the edges by about 2 meV.", "Each mass is that of one parabolic band with as many holes and the same conductivity or Seebeck coefficient.", "The values without an axis are for grains of all orientations side by side. In so low a symmetry the axes are the conductivity's principal ones, which are found anew at each doping and temperature.", "While one sign of carrier conducts, the coefficient depends on how the relaxation time changes with energy, and not on its length. The second set of values has scattering in proportion to the density of states, which in doped crystals missed measurements by more, nearly always falling short, and sometimes had the wrong sign.", "Doping only moves the Fermi level in the static crystal's bands, which is crude at 10²¹ per cm³. Phonon drag and polarons are left out, and whether the crystal can be so doped or so heated isn't calculated.", "The remaining notes are on the crystal's structure and ground state.", "The gap in r²SCAN+rVV10 is typically 20 to 30% too narrow, by our tests."], "caution": "Some of these results are doubtful; see the notes after them.", "values": {"net_doping_per_cm3": [1e+18, 1e+19, 1e+20, 1e+21], "seebeck_coefficient_microvolt_per_K": {"300 K": [806, 607, 409, 211], "600 K": [874, 675, 477, 280], "900 K": [909, 710, 512, 314]}, "seebeck_coefficient_with_scattering_by_density_of_states_microvolt_per_K": {"300 K": [789, 591, 393, 196], "600 K": [869, 670, 472, 276], "900 K": [912, 714, 515, 318]}, "seebeck_coefficient_by_axis_microvolt_per_K": {"best conducting": {"300 K": [802, 604, 405, 208], "600 K": [870, 671, 473, 275], "900 K": [901, 703, 504, 306]}, "second": {"300 K": [808, 609, 411, 211], "600 K": [872, 673, 475, 278], "900 K": [909, 711, 512, 314]}, "third": {"300 K": [813, 615, 417, 218], "600 K": [887, 688, 490, 293], "900 K": [926, 728, 530, 332]}}, "conductivity_over_relaxation_time_1e18_per_ohm_m_s": {"300 K": [0.0019, 0.019, 0.19, 1.7], "600 K": [0.0012, 0.012, 0.12, 1.1], "900 K": [0.00094, 0.0094, 0.093, 0.91]}, "conductivity_over_relaxation_time_by_axis_1e18_per_ohm_m_s": {"best conducting": {"300 K": [0.003, 0.03, 0.3, 2.7], "600 K": [0.0019, 0.019, 0.19, 1.8], "900 K": [0.0014, 0.014, 0.14, 1.4]}, "second": {"300 K": [0.0015, 0.015, 0.15, 1.4], "600 K": [0.00097, 0.0097, 0.096, 0.92], "900 K": [0.00076, 0.0076, 0.076, 0.74]}, "third": {"300 K": [0.0011, 0.011, 0.1, 0.98], "600 K": [0.00072, 0.0072, 0.072, 0.69], "900 K": [0.00061, 0.0061, 0.061, 0.6]}}, "fermi_level_below_the_valence_band_top_eV": {"300 K": [-0.2, -0.14, -0.08, -0.02], "600 K": [-0.44, -0.33, -0.21, -0.08], "900 K": [-0.7, -0.52, -0.34, -0.16]}, "conductivity_mass_in_electron_masses": {"300 K": [15, 15, 15, 16], "600 K": [24, 24, 24, 25], "900 K": [30, 30, 30, 31]}, "seebeck_mass_in_electron_masses": {"300 K": [11, 11, 11, 11], "600 K": [9.5, 9.5, 9.5, 9.3], "900 K": [8.3, 8.3, 8.3, 8.2]}, "highest_power_factor_over_relaxation_time_1e10_W_per_m_K2_s": {"300 K": 7.6, "600 K": 8.9, "900 K": 9.0}, "doping_at_that_power_factor_per_cm3": {"300 K": 1e+21, "600 K": 1e+21, "900 K": 1e+21}, "seebeck_coefficient_at_that_power_factor_microvolt_per_K": {"300 K": 211, "600 K": 280, "900 K": 314}, "gap_of_these_bands_eV": 4.82}, "structure": {"cell": {"a": 12.419, "b": 6.694, "c": 8.568, "beta": 127.56}, "sites": [["Ge", "4e", 0, 0.0124, 0.25], ["S", "8f", 0.0892, 0.2385, 0.5446], ["O", "8f", 0.0532, 0.2194, 0.1474], ["O", "8f", 0.0869, 0.1871, 0.7147], ["O", "8f", 0.1536, 0.0632, 0.511], ["O", "8f", 0.1535, 0.4249, 0.5804]], "relaxed_in": "r²SCAN+rVV10", "starting_structure": "a calculated one from the Alexandria database"}, "ground_state": {"method": "r²SCAN+rVV10", "program": "dft", "energy_above_hull_meV_per_atom": 67, "magnetic_order": "none"}, "notes_on_the_results": {"notes": ["The holes are so heavy that they may hop rather than move in bands, which the calculation assumes.", "The bands have a gap of 4.82 eV, against a gap of 4.82 eV without spin–orbit coupling.", "Within 0.3 eV of their top, the valence bands have maxima at the zone-boundary point k = (1, 0, 0) (one valley), at the zone-boundary point k = (0.5, 0.5, 0) (one valley, 0.06 eV lower), at a point near k = (0.56, 0.33, 0.04) (2 valleys, 0.09 eV lower), at the zone-boundary point k = (0.5, 0.5, −0.5) (one valley, 0.16 eV lower) and further off at other points. Here k is in the reciprocal axes of the conventional cell. Valleys with a barrier of under 15 meV between them count as one.", "The highest power factor is sought among the dopings of 10¹⁷ to 10²¹ per cm³ that give the coefficient the carriers' own sign, and leave the Fermi level within 0.5 eV of the gap. At 300, 600 and 900 K it is still rising at one of those limits.", "The remaining notes are on the crystal's structure and ground state.", "The crystal lies 67 meV per atom above another structure of this formula, one from our own calculations in space group P-3, whose strongest bonds, judged by their lengths, form layers."]}, "run_times": {"this_property": ["r²SCAN single point (22 atoms, 36 k-points): 13 s on 4 vCPUs (AMD EPYC).", "r²SCAN single point (22 atoms, 144 k-points): 11 s on 16 vCPUs (AMD EPYC).", "r²SCAN single point with band energies, 2 runs (22 atoms, 36 k-points): 7 s (bands at 34 k-points) and 12 s (bands at 76 k-points) on 16 vCPUs (AMD EPYC).", "r²SCAN single point with band energies (22 atoms, 36 k-points, bands at 15 k-points): 13 s on 4 vCPUs (AMD EPYC).", "r²SCAN+SOC single point with band energies, 3 runs (22 atoms, 36 k-points): from 19 s (bands at 36 k-points) to 66 s (bands at 153 k-points) on 16 vCPUs (AMD EPYC), summing to 1.9 min.", "BoltzTraP2, band interpolation and Boltzmann transport (22 atoms, 14 bands, 195 irreducible k-points): 10 s on 4 vCPUs (AMD EPYC).", "BoltzTraP2, band interpolation and search for valleys (22 atoms, 14 bands, 195 irreducible k-points): 5 s on 4 vCPUs (AMD EPYC).", "Together these used 40 vCPU-minutes."]}}